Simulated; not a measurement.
{"formula": "AgRhF5", "space_group": "C2/c", "property": "pair of antisites", "of": {"defect": "Ag and Rh on each other's sites", "charge": 0}, "method": {"name": "r²SCAN supercell, relaxed in a fixed cell", "program": "dft", "known_error": "It wasn't checked against measurement; in our tests larger cells changed it by up to 0.52 eV, and may change it by more where the two atoms aren't neighbours or leave their sites."}, "notes": ["Only the neutral defect was calculated, though in a crystal with a gap a charged one may cost less.", "The remaining notes are on the crystal's structure and ground state.", "r²SCAN can choose the wrong magnetic order, or give one to a crystal that really has none."], "caution": "The crystal's structure or ground state is in some doubt; see the notes after the results.", "values": {"energy_to_exchange_two_nearby_atoms_eV": null}, "structure": {"cell": {"a": 8.674, "b": 6.708, "c": 7.483, "beta": 112.02}, "sites": [["Ag", "4e", 0, 0.4733, 0.25], ["Rh", "4a", 0, 0, 0], ["F", "4e", 0, 0.0986, 0.25], ["F", "8f", 0.0654, 0.2689, 0.979], ["F", "8f", 0.2249, 0.0834, 0.6255]], "relaxed_in": "r²SCAN", "starting_structure": "a calculated one from the Alexandria database"}, "ground_state": {"method": "r²SCAN", "program": "dft", "energy_above_hull_meV_per_atom": 15, "magnetic_order": "ferromagnetic", "kind_of_order_is_decided_in_this_method": false}, "notes_on_the_results": {"notes": ["Its energy isn't settled. Of the 8 atoms over 5.2 Å away, it moves 1 by more than the 0.5 Å that is allowed. The largest such move is F's 0.75 Å, so the supercell may be too small for it, or the crystal unstable. The crystal itself has a lower form, into which the defect lets it relax. With both atoms back on their own sites, the supercell of 70 atoms relaxes to 5 meV per atom under the crystal, or 0.36 eV in all. There F has moved furthest, by 1.02 Å, and to within 0.1 Å the space group is P-1. In a supercell of 70 atoms that repeats every 10.0 Å, the calculation gave 2.28 eV for the exchange of Ag–Rh (4.03 Å). The swap is set against the supercell relaxed without it, which lies 0.36 eV under the undistorted crystal. The cell's net moment changed by +2.00 μB. A lone swap's energy in this crystal may be very different, so nothing here counts as a value. A learned potential (PET-OMat) finds the crystal itself ready to distort, as DFT does, so DFT started from the undistorted crystal. Other minima weren't looked for, and one may be lower.", "The remaining notes are on the crystal's structure and ground state.", "Another structure of this formula, one built by analogy with a form of AgCoF₅, in space group C2/c too but with its atoms arranged differently, lies 8 meV per atom below the crystal.", "The magnetic order is undecided, since the lowest states are too close to rank with confidence.", "The gap depends on the order: in r²SCAN and on the same k-points, another state, with opposed spins and no net moment, has a gap that is 0.17 eV wider.", "Without a U, the gap in r²SCAN of a compound with moments on an open d shell can be several times too narrow.", "The ground state leaves out spin–orbit coupling, which is strong on Rh, and can change or remove the moments, and with them the order and any gap."]}, "run_times": {"this_property": ["The learned potential PET-OMat, relaxations of a supercell with an antisite pair (70 atoms, 3 defect positions): 60 s on 16 vCPUs (Intel Xeon).", "r²SCAN relaxation in a fixed cell, 4 runs (70 atoms, 18 k-points, spin-polarised): from 5.2 min (13 steps) to 21 min (16 steps) on 16 vCPUs, summing to 43 min.", "r²SCAN single point, 16 runs (spin-polarised): from 45 s (14 atoms, 240 k-points) to 8.3 min (70 atoms, 48 k-points) on 16 vCPUs, summing to 39 min.", "r²SCAN single point (14 atoms, 90 k-points, spin-polarised): 37 s on 4 vCPUs (Intel Xeon).", "Together these used 22 vCPU-hours.", "Its runs, timed or not, include those on the perfect crystal."]}}